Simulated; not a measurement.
{"series": "Capture at the levels of Hg_Si in β-Si₃N₄", "what_changes": "the charge", "about": "These values are gathered from the members' own records, and the series may have further members that aren't given here. A pair of members is compared in the methods that have both. The methods disagree on it if two put it in opposite orders, each by more than any stated margin, and it's otherwise too close to tell if one is within that margin. Signs are counted likewise. A percentage is null where the mean size is within the margin. Agreement between methods doesn't show that they're right.", "quantities": [{"quantity": "the level above the valence band, in eV", "methods_and_checks": ["DFT, in supercells of 120 to 224 sites, with the screened hybrid HSE06, r²SCAN with 1/ε∞ of exact exchange (DD-r²SCAN), the middle-range hybrid HISS and plain r²SCAN. Each has its own band edges and its own curves, along the line between the two charges' minima. A small v is a vacancy. HSE06's levels passed their lab check, missing 55 measured ones, mostly in Si, Ge and GaN, by 0.13 eV on average (10% of the gap), while HISS's and r²SCAN's failed it. HSE06's differences within a host missed by 0.14 eV, nearly their own mean size, its only three in oxides were about 0.4 eV too shallow, and no gate oxide or silicon nitride was checked."], "members": [{"member": "(0/-1)", "HSE06": 0.9, "DD-r²SCAN": 1.42, "HISS": 1.27, "r²SCAN": 0.43}, {"member": "(-1/-2)", "HSE06": 1.54, "DD-r²SCAN": 2.05, "HISS": 1.91, "r²SCAN": 1.14}, {"member": "(-3/-4)", "note": "-3 is never the stable charge. Its own record has further notes. In Hg_Si(-3), Hg has left its site. In Hg_Si(-4), Hg has left its site.", "HSE06": 4.84, "DD-r²SCAN": 5.52, "HISS": 5.55, "r²SCAN": 4.13}], "agreement": {"margin": 0.03, "all methods": {"on_each_member's_sign": {"agree": 3, "disagree": 0}, "on_each_pair's_order": {"agree": 3, "disagree": 0}}, "DD-r²SCAN against HSE06": {"on_each_member's_sign": {"agree": 3, "disagree": 0}, "on_each_pair's_order": {"agree": 3, "disagree": 0}, "mean_difference": 0.57, "mean_absolute_difference_as_percent_of_the_mean_size": 23.5, "mean_absolute_difference_in_changes_between_members_as_percent_of_their_mean_size": 4.3}, "HISS against HSE06": {"on_each_member's_sign": {"agree": 3, "disagree": 0}, "on_each_pair's_order": {"agree": 3, "disagree": 0}, "mean_difference": 0.483, "mean_absolute_difference_as_percent_of_the_mean_size": 19.9, "mean_absolute_difference_in_changes_between_members_as_percent_of_their_mean_size": 8.6}, "r²SCAN against HSE06": {"on_each_member's_sign": {"agree": 3, "disagree": 0}, "on_each_pair's_order": {"agree": 3, "disagree": 0}, "mean_difference": -0.527, "mean_absolute_difference_as_percent_of_the_mean_size": 21.7, "mean_absolute_difference_in_changes_between_members_as_percent_of_their_mean_size": 7.9}}}, {"quantity": "the mean of the two charges' relaxation energies, in eV", "methods_and_checks": ["DFT, in supercells of 120 to 224 sites, with the screened hybrid HSE06, r²SCAN with 1/ε∞ of exact exchange (DD-r²SCAN), the middle-range hybrid HISS and plain r²SCAN. Each has its own band edges and its own curves, along the line between the two charges' minima. A small v is a vacancy. These missed their lab check: 20 in HSE06, mostly in GaN, were too large by 0.17 eV on average (53% of their mean), as an offset and not a factor, though changes within a host were good to 28%."], "members": [{"member": "(0/-1)", "note": "r²SCAN's rests on an extended curve.", "HSE06": 0.59, "DD-r²SCAN": 0.7, "HISS": 0.76, "r²SCAN": 0.49}, {"member": "(-1/-2)", "HSE06": 0.55, "DD-r²SCAN": 0.62, "HISS": 0.65, "r²SCAN": 0.48}, {"member": "(-3/-4)", "note": "-3 is never the stable charge. Its own record has further notes. In Hg_Si(-3), Hg has left its site. In Hg_Si(-4), Hg has left its site.", "HSE06": 0.98, "DD-r²SCAN": 1.02, "HISS": 1.06}]}, {"quantity": "the classical barrier to capturing a hole, in eV, where the level is in the gap and the curves give one under 2.5", "methods_and_checks": ["DFT, in supercells of 120 to 224 sites, with the screened hybrid HSE06, r²SCAN with 1/ε∞ of exact exchange (DD-r²SCAN), the middle-range hybrid HISS and plain r²SCAN. Each has its own band edges and its own curves, along the line between the two charges' minima. A small v is a vacancy. These missed their lab check: half of 16 in HSE06 were 0.12 to 2.3 eV where the measured activation energy is under 0.09, so a high one doesn't show that the real capture is slow."], "members": [{"member": "(0/-1)", "note": "HSE06's, DD-r²SCAN's and r²SCAN's rest on an extended curve.", "HSE06": 0.09, "r²SCAN": 0.0}, {"member": "(-1/-2)", "note": "HSE06's, DD-r²SCAN's, HISS's and r²SCAN's rest on an extended curve."}, {"member": "(-3/-4)", "note": "-3 is never the stable charge. Its own record has further notes. In Hg_Si(-3), Hg has left its site. In Hg_Si(-4), Hg has left its site. HSE06's is over 2.5."}]}]}